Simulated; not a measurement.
{"formula": "NiRh2S4", "space_group": "Fd-3m", "property": "barrier to an atom's migration", "of": {"atom": "S", "mechanism": "interstitial", "path": "the easiest"}, "method": {"name": "r²SCAN in a supercell, on paths from nudged elastic bands in the learned potential PET-OMat", "program": "The DFT code, with UPET 0.3.1 and ASE 3.30 for the paths", "known_error": ""}, "notes": ["The barrier is the least energy, above the lowest form of one isolated interstitial, at which the hops that were found join into an endless path. The energy to make the interstitial, its binding to other defects, and zero-point motion are left out.", "The potential's own figures, the hops' lengths and the size corrections come from structures that the learned potential PET-OMat relaxed and DFT didn't. The potential was trained on PBE.", "Each energy has its own size correction, for the strain between the defect and its periodic copies, which the potential finds in a cell of 224 atoms. The nearest copies lie hardly farther off in the larger cell, so it shows only part of the strain.", "The limiting hop is that of DFT's path, and needn't be the one that sets the potential's own barrier.", "PET-OMat takes no spins as input, and learned mostly from parallel ones.", "The search follows a limited number of forms and hops, and can miss a lower path.", "Fixed settings of the search for hops, unless a run says otherwise: BFGS relaxes the defect's forms to 0.015 eV/Å or for 150 steps, whichever comes first. Each hop is first relaxed halfway along, in up to 5 of the roomiest ways past the atoms in between. Only hops that may bear on a barrier, and a few more, get a band, by one of those ways. Another way gets one only if its middle lies below that band's top, so a lower way can be missed. A band starts with 5 to 9 images between its ends, and has springs of 1 eV/Å² and the improved tangent. FIRE moves it to 0.3 eV/Å or for 25 steps, and then, with its top image climbing and looser limits for the others, to 0.04 eV/Å or for 80 steps. A band that passes a resting place is split there. A top image that hasn't settled is then moved on its own, by BFGS. A hop is given up if its ends relax to other places, if over 0.12 eV/Å is left on its top image, or if an atom jumps over 2.2 Å between images. In a larger cell BFGS relaxes each form and saddle to 0.01 eV/Å or for 110 steps, with a saddle kept from moving along its unstable mode, or along its band if none is found. It counts as lost there if its fastest atom's distance to one of its 4 nearest neighbours changes by over 0.3 Å. Any band still running 120 minutes into the search is stopped, and so is any relaxation at 180 minutes.", "Fixed settings of the denser bands in PET-OMat: up to 12 hops that still have no saddle, and may decide the easiest path or the barrier that was asked for, get such bands from two starts, and keep the lower. Those have 7 to 35 images between their ends, whatever number the run has set, and springs of 5 eV/Å². FIRE moves them whole for up to 250 steps, and only then do their top images climb, by BFGS. They are given up 220 minutes into the search, and in this potential the search's other two limits on time are 180 minutes longer than usual.", "Fixed settings of DFT's correction of a hop: it takes up to 10 quasi-Newton steps, which start from the potential's force constants and move no atom over 0.2 Å. They end once the next is predicted to change the energy by under 0.02 eV, or 0.06 after the last that is allowed, and that change is added. A saddle whose first forces reach 0.15 eV/Å (rms) is also tested by a step off it, if any step is left.", "The remaining notes are on the crystal's structure and ground state.", "Without a U, r²SCAN can turn an insulating sulfide or selenide with moments into a metal, as r²SCAN did GaV₄S₈ in our tests, though most such metals had no gap in HSE06 either."], "caution": "Some of these results are doubtful; see the notes after them.", "structure": {"origin_choice": 2, "cell": {"a": 9.682}, "sites": [["Ni", "8a", 0.125, 0.125, 0.125], ["Rh", "16d", 0.5, 0.5, 0.5], ["S", "32e", 0.2554, 0.2554, 0.2554]], "relaxed_in": "r²SCAN", "starting_structure": "a calculated one from the Materials Project"}, "values": {"barrier_eV": 0.49, "path_crosses_the_crystal": "in all three directions", "hops_calculated_in_DFT": [{"between": "form A and form B", "atoms_move_by_Å": [1.43, 1.13], "saddle_above_the_lowest_form_eV": 0.49}, {"between": "form A and form A", "atoms_move_by_Å": [1.41, 1.13, 1.13], "saddle_above_the_lowest_form_eV": 0.56}], "neighbours_of_the_atom_that_moves_farthest": {"at_the_limiting_saddle": "2 Ni at 2.09 to 2.21 Å and 3 Rh at 2.88 to 3.34 Å", "nearest_other_atom_there": "S at 2.11 Å", "nearest_Ni_there_had_they_not_moved": "1.98 to 2.42 Å"}, "size_correction_in_the_barrier_eV": 0.01, "by_the_learned_potential_alone": {"barrier_eV": 0.44, "energies_along_the_limiting_hop_without_size_correction_eV": [0.0, 0.06, 0.2, 0.41, 0.49, 0.31, 0.22], "limiting_hop_bows_by_Å": 0.3}}, "ground_state": {"method": "r²SCAN", "program": "dft", "energy_above_hull_meV_per_atom": 0, "magnetic_order": "antiferromagnetic"}, "notes_on_the_results": {"notes": ["The supercell has 112 atoms and repeats every 13.7 Å, with the crystal's lattice held. The interstitial is neutral, since the crystal comes out as a metal. If the real one has a gap, its interstitial may be charged, and have another barrier.", "As the potential relaxes it, without DFT, the interstitial can rest in several forms. Form A is a pair of S atoms 2.05 Å apart, in place of one on a site of S. Form B, which is 0.21 eV higher, is at (0.00, 0.25, 0.25), with 2 Ni at 2.14 Å and 6 S at 2.55 to 2.66 Å. Form C, which is 0.43 eV higher, is at (0.15, 0.00, 0.10), with 1 Ni at 2.05 Å, 2 Rh at 2.92 to 3.16 Å, 1 S at 1.97 Å and 1 more S at 2.44 Å.", "The supercell's net moment is 1.0 μB with the interstitial at rest, and 0.3 at the saddle. Each was started from one pattern of spins, and other states of the spins or orbitals, which weren't searched, could shift the barrier.", "On the potential's interstitial and saddle, r²SCAN found forces of 0.11 eV/Å (rms). Relaxing them in r²SCAN moved atoms by up to 0.14 Å. That took 4 steps for the interstitial and 4 steps for the saddle.", "Of 9 candidate hops, the potential has a finished band for 4. The search dropped 5 of the 9 beforehand, for lying over about 5 eV halfway or for sliding to another resting place. With no correction for the cell's size, it has the limiting hop's top at 0.49 eV. The lowest hop that this calculation left to the potential is one from form A to form A, of 1.62 Å along ⟨110⟩, with its top at 0.16 eV.", "In the supercell the potential has 0.46 eV for the saddle that limits its own easiest path, and on the same structures, with no atom moved, a second potential, MACE-MPA-0, has 0.38 eV.", "The remaining notes are on the crystal's structure and ground state.", "Only some starts reach its moments, and DFT often gives such a metal moments that the real one lacks, so this one's may not be real."]}, "run_times": {"this_property": ["The learned potential PET-OMat, relaxations and nudged elastic bands for an interstitial's hops, then single points of the smaller cell in MACE-MPA-0 (113 atoms, at least 4 paths, minima and saddles relaxed again with 225 atoms): 93 min on 16 vCPUs (AMD EPYC).", "The learned potential PET-OMat, finite-difference Hessian to precondition DFT's steps, 3 runs (113 atoms): 1.8 to 1.9 min each on 4 vCPUs (AMD EPYC), summing to 5.6 min.", "r²SCAN single point, 16 runs (113 atoms, 3×3×3 k-mesh, spin-polarised): 5.6 to 11 min each on 16 vCPUs (AMD EPYC), summing to 2.5 h.", "Together these used 65 vCPU-hours."]}}